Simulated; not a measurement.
{"formula": "CuNi4Se8", "space_group": "F-43m", "property": "magnetic moments under pressure", "method": {"name": "r²SCAN, from cells of slightly less and more volume with the shape and atoms relaxed, at 0 K", "program": "dft", "known_error": "In our tests of r²SCAN on three strongly magnetic metals, the net moment's fall with pressure was within 12% of the measured one in two of them, but three times too small in YFe₂, and in 29 crystals whose d ln m/d ln V was 1 or more, another meta-GGA found no magnetic order in half, and typically differed by a factor of two in the rest."}, "caution": "The crystal's structure or ground state is in some doubt; see the notes after the results.", "values": {"log_moment_slope_with_log_volume": null, "hydrostatic_bulk_modulus_GPa": null}, "structure": {"cell": {"a": 9.987}, "sites": [["Cu", "4a", 0, 0, 0], ["Ni", "16e", 0.3777, 0.3777, 0.3777], ["Se", "16e", 0.1363, 0.1363, 0.1363], ["Se", "16e", 0.6146, 0.6146, 0.6146]], "relaxed_in": "r²SCAN", "starting_structure": "a calculated one from the Alexandria database"}, "ground_state": {"method": "r²SCAN", "program": "dft", "energy_above_hull_meV_per_atom": 12, "magnetic_order": "ferromagnetic", "kind_of_order_is_decided_in_this_method": false}, "notes_on_the_results": {"notes": ["The moments end in another state, even with no strain, so the numbers that follow may be far off, and don't count as results. With 2% less and more volume (steps of 0.02 in ln V), and the shape and atoms relaxed, in the same magnetic order, the pressure changes by +1.42 and −1.16 GPa, which is a bulk modulus of 64.6 GPa. The moments are too weak for a slope, at 0.025 μB per atom. From the squeezed cell to the stretched one, the integral of the spin density's size is 0.010, 0.025 and 0.116 μB per atom.", "The remaining notes are on the crystal's structure and ground state.", "DFT often gives a metal weak moments that the real one lacks, so this one's may not be real."]}, "run_times": {"this_property": ["r²SCAN relaxation in a fixed cell, 4 runs (13 atoms, 7×7×7 k-mesh, spin-polarised): from 30 s (4 steps) to 66 s (3 steps) on 16 vCPUs, summing to 3.5 min."]}}